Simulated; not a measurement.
{"formula": "Ca2Au4ZnAl3", "space_group": "P-4m2", "property": "relaxed structure and formation energy", "method": {"name": "r²SCAN", "program": "our DFT code", "known_error": "On alloys and other crystals with few anions or none in our tests, it missed measured formation enthalpies by 0.05 eV per atom and volumes by 1.5% on average. Its competing phases and elements may have used any of our builds. Put on one zero, their energies agreed within 0.13 meV per atom in nine of ten, but about one magnetic run in fifty ended in another state."}, "notes": ["A learned potential took the relaxation's first steps, and DFT finished it. No distortion of lower symmetry was looked for, except any that an order of spins or orbitals brings, so the crystal may be unstable against one.", "The values with spin–orbit coupling rest on a further run, with no atom moved. All the others leave it out. In our tests on six compounds, our DFT code and VASP differed by 0.01 eV per atom on average in the coupling's effect on the formation energy.", "The hull is built from a list of measured and predicted phases of these elements, in the same method. Most of those were relaxed by a learned potential and then loosely by DFT, which in a few left the potential's cell as it was.", "In our tests the cohesive energies of 22 transition metals missed by 0.4 eV per atom on average, and a compound carries its elements' errors in proportion.", "The states at the Fermi level are averaged over about 0.1 eV.", "A label such as Au1 counts that element's sites, in the structure's order.", "The formation energy is relative to fcc Ca, fcc Au, hcp Zn and fcc Al.", "Our list of phases has no other structure of this formula, so none was compared."], "values": {"formation_energy_eV_per_atom": -0.645, "energy_above_hull_meV_per_atom": 11, "cohesive_energy_eV_per_atom": 3.66, "band_gap_eV": 0.0, "states_at_fermi_level_per_eV_per_atom": 0.46, "unenhanced_sommerfeld_coefficient_mJ_per_K2_per_mol_of_atoms": 1.08, "density_g_per_cm3": 8.35, "volume_Å3_per_atom": 20.16, "magnetic_order": "none", "formation_energy_with_spin_orbit_eV_per_atom": -0.672, "band_gap_with_spin_orbit_eV": 0.0, "states_at_fermi_level_with_spin_orbit_per_eV_per_atom": 0.47, "dimensions_of_bonding": 3, "is_polar": false, "nearest_neighbours_Å": {"Au–Al": 2.49, "Au–Zn": 2.6, "Ca–Au": 3.35}, "neighbours": {"Ca": "8 Au (4 at 3.35 and 4 at 3.40 Å), 6 Al (4 at 3.37 and 2 at 3.40 Å) and 2 Zn at 3.40 Å", "Au1 and Au2": "4 Al at 2.57 Å, 4 Au at 3.12 Å and 4 Ca at 3.40 Å [distorted cuboctahedron]", "Au3": "3 Al (1 at 2.49 and 2 at 2.60 Å), 2 Zn at 2.60 Å and 4 Ca at 3.35 Å", "Zn": "4 Au at 2.60 Å, 4 Al at 3.12 Å and 4 Ca at 3.40 Å [distorted cuboctahedron]", "Al1": "4 Au at 2.60 Å, 4 Zn at 3.12 Å and 4 Ca at 3.40 Å [distorted cuboctahedron]", "Al2": "5 Au (1 at 2.49 and 4 at 2.57 Å) and 4 Ca at 3.37 Å"}, "lowest_mixture_of_other_formulas": [{"formula": "CaAu2Al2", "space_group": "P4/nmm", "share_of_atoms": 0.625, "formation_energy_eV_per_atom": -0.689, "structure_is_by_analogy": true}, {"formula": "CaAu2Al", "space_group": "Pnma", "share_of_atoms": 0.2, "formation_energy_eV_per_atom": -0.745, "structure_is_from": "our own calculations"}, {"formula": "CaAu2Zn4", "space_group": "P4_2/mnm", "share_of_atoms": 0.175, "formation_energy_eV_per_atom": -0.439, "structure_is_from": "Alexandria"}], "energy_above_that_mixture_meV_per_atom": 11}, "structure": {"cell": {"a": 4.416, "c": 10.337}, "sites": [["Ca", "2g", 0, 0.5, 0.25], ["Au", "1a", 0, 0, 0], ["Au", "1b", 0.5, 0.5, 0], ["Au", "2g", 0, 0.5, 0.6323], ["Zn", "1c", 0.5, 0.5, 0.5], ["Al", "1d", 0, 0, 0.5], ["Al", "2g", 0, 0.5, 0.8728]], "relaxed_in": "r²SCAN", "before_relaxation": {"source": "a calculated one from the Alexandria database", "space_group": "P-4m2", "cell": {"a": 4.385, "c": 10.746}, "sites": [["Ca", "2g", 0, 0.5, 0.2506], ["Au", "1a", 0, 0, 0], ["Au", "1b", 0.5, 0.5, 0], ["Au", "2g", 0, 0.5, 0.6379], ["Zn", "1c", 0.5, 0.5, 0.5], ["Al", "1d", 0, 0, 0.5], ["Al", "2g", 0, 0.5, 0.8714]]}}, "notes_on_the_results": {"notes": ["No lower state came from starting with parallel spins."]}, "run_times": {"relaxation_and_ground_state": ["The learned potential PET-MAD, first guess at the structure, which DFT may not use (10 atoms): 12 s on 4 vCPUs (AMD EPYC).", "Our DFT code, r²SCAN single point, 5 runs (10 atoms): from 14 s (75 k-points, spin-polarised) to 28 s (432 k-points) on 4 vCPUs (AMD EPYC), summing to 1.8 min.", "Our DFT code, r²SCAN relaxation, 2 runs (10 atoms): 9 s (196 k-points, 4 steps) and 17 s (432 k-points, 6 steps) on 16 vCPUs (AMD EPYC).", "Our DFT code, r²SCAN single point with band energies (10 atoms, 256 k-points, bands at 115 k-points): 16 s on 16 vCPUs (AMD EPYC).", "Our DFT code, r²SCAN single point with density of states (10 atoms, 147 k-points, 1,176-point k-mesh for the density of states): 12 s on 16 vCPUs (AMD EPYC).", "Our DFT code, r²SCAN+SOC single point with density of states (10 atoms, 147 k-points, 1,176-point k-mesh for the density of states): 41 s on 16 vCPUs (AMD EPYC).", "Together these used 33 vCPU-minutes."]}}